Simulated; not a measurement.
{"formula": "TiMnIr6", "space_group": "P4/mmm", "property": "magnetic ground state among collinear orders", "method": {"name": "r²SCAN", "program": "dft", "known_error": "On metals of V to Ni other than oxides and halides in our tests, it told rightly whether a magnet has a net moment or is an antiferromagnet in 82 of 96, made strong magnets' net moments 14% too large on average, and gave moments to 13 of 22 that have no magnetic order. Its competing phases and elements may have used any of our builds. Put on one zero, their energies agreed within 0.13 meV per atom in nine of ten, but about one magnetic run in fifty ended in another state."}, "notes": ["The moments are spins alone, and a site's is that within a sphere whose radius is about 0.4 of its atom's shortest bond.", "The values with spin–orbit coupling rest on a further run, with no atom moved and the spins started along c. All the others leave it out.", "Plain r²SCAN's moments in the antiferromagnetic metals that we tested were about right where the measured ones are large, but 1 to 2 μB too high where those are about 2 μB or less. Plain r²SCAN also gives moments, small or large, to many metals that have no magnetic order."], "caution": "Some of these results are doubtful; see the notes after them.", "structure": {"cell": {"a": 5.43, "c": 3.832}, "sites": [["Ti", "1a", 0, 0, 0], ["Mn", "1c", 0.5, 0.5, 0], ["Ir", "2f", 0, 0.5, 0], ["Ir", "4k", 0.2526, 0.2526, 0.5]], "relaxed_in": "r²SCAN", "starting_structure": "a calculated one from the Alexandria database"}, "values": {"magnetic_order": "antiferromagnetic", "kind_of_order_is_decided_in_this_method": true, "net_moment_μB_per_formula_unit": 0.0, "site_moments_μB": {"Mn": [3.48, -3.48]}, "with_spin_orbit": {"sizes_of_spin_moments_μB": {"Mn": 3.5}}, "without_it_on_the_same_k_points": {"sizes_of_spin_moments_μB": {"Mn": 3.51}}, "list_of_orders": [{"order": "the ground state's order (spins opposed in none of the Mn–Mn pairs at 3.84 Å and all at 5.42 Å)", "energy_meV_per_magnetic_atom": -46}, {"order": "spins opposed in none of the Mn–Mn pairs at 3.84 Å and half at 5.42 Å", "energy_meV_per_magnetic_atom": -15.7}, {"order": "parallel spins", "energy_meV_per_magnetic_atom": 0}, {"order": "spins opposed in all of the Mn–Mn pairs at 3.84 Å and half at 5.42 Å", "energy_meV_per_magnetic_atom": 25}]}, "ground_state": {"method": "r²SCAN", "program": "dft", "energy_above_hull_meV_per_atom": 20}, "notes_on_the_results": {"notes": ["By their coarse meshes of k-points, the list's energies can be several meV off.", "Spins are parallel out to 3.83 Å, and opposed in all of the Mn–Mn pairs at 5.43 Å and in all at 6.65 Å. The spins form alternating (110) layers, 3.8 Å apart.", "This is the lowest state found from six collinear starts. The list's distances and energies, per Mn, are from rougher runs with fewer k-points, on the structure relaxed from parallel spins. With the two compared states relaxed and with the full k-points, this state lies 58 meV per Mn below parallel spins. The list leaves out further states, from +38 up."]}}